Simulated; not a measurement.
{"formula": "Na3La2(BO3)3", "space_group": "Amm2", "property": "relaxed structure and formation energy", "method": {"name": "r²SCAN", "program": "dft", "known_error": "On oxides and halides in our tests, it missed measured formation enthalpies by 0.07 eV per atom and volumes by 1% on average. Its competing phases and elements may have used any of our builds. Put on one zero, their energies agreed within 0.13 meV per atom in nine of ten, but about one magnetic run in fifty ended in another state."}, "notes": ["A learned potential took the relaxation's first steps, and DFT finished it. No distortion of lower symmetry was looked for, except any that an order of spins or orbitals brings, so the crystal may be unstable against one.", "The hull is built from a list of measured and predicted phases of these elements, in the same method. Most of those were relaxed by a learned potential and then loosely by DFT, which in a few left the potential's cell as it was.", "A label such as Na1 counts that element's sites, in the structure's order.", "Our list of phases has no other structure of this formula, so none was compared.", "The gap in r²SCAN is typically 20 to 30% too narrow, by our tests."], "caution": "Some of these results are doubtful; see the notes after them.", "values": {"formation_energy_eV_per_atom": -2.865, "energy_above_hull_meV_per_atom": 0, "cohesive_energy_eV_per_atom": 6.11, "band_gap_eV": 4.42, "gap_is_direct": true, "least_direct_gap_eV": 4.42, "density_g_per_cm3": 4.09, "volume_Å3_per_atom": 12.49, "magnetic_order": "none", "dimensions_of_bonding": 3, "is_polar": true, "nearest_neighbours_Å": {"B–O": 1.36, "Na–O": 2.35, "La–O": 2.42}, "neighbours": {"Na1": "6 O (2 at 2.42 and 4 at 2.84 Å, the nearest two 109° apart) [2 more O at 3.16 Å]", "Na2": "8 O (4 at 2.46, 2 at 2.56 and 2 at 2.83 Å)", "Na3": "7 O (4 at 2.35, 2 at 2.52 and 1 at 3.00 Å)", "La": "9 O at 2.42 to 2.70 Å", "B1 and B2": "3 O at 1.36 to 1.39 Å", "O1": "1 B at 1.39 Å, 2 La at 2.42 Å and 3 Na (2 at 2.83 and 1 at 3.00 Å)", "O2 and O4": "1 B at 1.38 Å, 2 Na at 2.35 to 2.56 Å and 2 La at 2.53 to 2.70 Å", "O3": "1 B at 1.36 Å, 2 La at 2.45 and 2.64 Å and 3 Na (1 at 2.52 and 2 at 2.84 Å)"}, "shortest_distances_of_other_pairs_Å": {"Na–B": 2.61, "La–B": 2.93, "Na–Na": 3.03, "Na–La": 3.38, "La–La": 3.74}, "lowest_mixture_of_other_formulas": [{"formula": "Na3La(BO3)2", "space_group": "P2_1/c", "share_of_atoms": 0.706, "formation_energy_eV_per_atom": -2.664, "structure_is_from": "the Materials Project"}, {"formula": "LaBO3", "space_group": "Pnma", "share_of_atoms": 0.294, "formation_energy_eV_per_atom": -3.343, "structure_is_from": "the Materials Project"}], "energy_above_that_mixture_meV_per_atom": -2}, "structure": {"cell": {"a": 5.145, "b": 11.321, "c": 7.293}, "sites": [["Na", "2a", 0, 0, 0], ["Na", "2a", 0, 0, 0.4152], ["Na", "2b", 0.5, 0, 0.664], ["La", "4e", 0.5, 0.2128, 0.2892], ["B", "2b", 0.5, 0, 0.0614], ["B", "4d", 0, 0.215, 0.6118], ["O", "2b", 0.5, 0, 0.252], ["O", "4d", 0, 0.1744, 0.1923], ["O", "4e", 0.5, 0.1048, 0.9691], ["O", "8f", 0.233, 0.1586, 0.5774]], "relaxed_in": "r²SCAN", "before_relaxation": {"source": "a calculated one from the Materials Project", "space_group": "Amm2", "cell": {"a": 5.183, "b": 11.386, "c": 7.355}, "sites": [["Na", "2a", 0, 0, 0], ["Na", "2a", 0, 0, 0.4176], ["Na", "2b", 0.5, 0, 0.6715], ["La", "4e", 0.5, 0.2132, 0.299], ["B", "2b", 0.5, 0, 0.0711], ["B", "4d", 0, 0.2149, 0.6224], ["O", "2b", 0.5, 0, 0.2614], ["O", "4d", 0, 0.175, 0.2044], ["O", "4e", 0.5, 0.1051, 0.9788], ["O", "8f", 0.2336, 0.1589, 0.5873]]}}, "notes_on_the_results": {"notes": ["In a separate calculation of its elastic constants at 0 K, a strain lowered the structure's energy, so it came out mechanically unstable. These values are for it undistorted.", "Through its 6 O, Na1 shares edges with 5 Na, 4 La and 2 B, and corners with 4 La and 2 B. Through its 8 O, Na2 shares faces with 2 Na and 4 La, edges with 1 Na and 2 B, and corners with 2 Na, 4 La and 4 B. Through its 7 O, Na3 shares faces with 2 Na and 4 La, edges with 2 Na and 1 B, and corners with 2 La and 5 B. Through its 9 O, La shares faces with 4 Na and 2 La, edges with 2 Na and 3 B, and corners with 5 Na, 3 La and 3 B. Through its 3 O, B1 shares edges with 3 Na and 2 La, and corners with 3 Na and 2 La. Through its 3 O, B2 shares edges with 1 Na and 2 La, and corners with 4 Na and 2 La.", "The formation energy is relative to bcc Na, double hcp La, α-rhombohedral B and O₂ molecules.", "The relaxed crystal is itself among the listed phases, one from the Materials Project, and the Materials Project or the COD lists a sample in its space group.", "No moments survive from a start with parallel spins.", "The band gap is direct, at Γ."]}, "run_times": {"relaxation_and_ground_state": ["r²SCAN single point, 2 runs (17 atoms): 11 s (48 k-points, spin-polarised) and 19 s (192 k-points) on 4 vCPUs (AMD EPYC).", "r²SCAN relaxation (17 atoms, 48 k-points, 6 steps): 26 s on 4 vCPUs (AMD EPYC).", "r²SCAN single point with band energies (17 atoms, 48 k-points, bands at 68 k-points): 12 s on 16 vCPUs (AMD EPYC).", "r²SCAN single point with band energies (17 atoms, 48 k-points, bands at 4 k-points): 12 s on 4 vCPUs (AMD EPYC).", "Together these used 7.7 vCPU-minutes."]}}